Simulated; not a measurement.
{"subject": "A step of wet etching: the Si–O bond of Si(OSiH₃)(OH)₂–OSiH₃, attacked in water by HF₂⁻, with 1 further water molecule", "context": "The cluster is a free molecule that stands for one site of SiO₂, with no lattice to hold it. The etchant is met in buffered and dilute HF. Clusters and etchants are crossed systematically, so this needn't be a workable etch, and one step's rate isn't a film's etch rate.", "cluster_smiles": "O[Si:1](O)(O[SiH3])[O:2][SiH3]", "etchant_smiles": "[F-:3].F", "numbered_atoms": "1 is the centre, 2 leaves it, and 3 or an atom like it attacks. Protons on N, O, S and halogens are free to move, so the names are of the starting forms.", "total_charge": -1, "method": {"search": "A learned potential (OrbMol-v2), with a correction for the solvent that we fitted to DFT, searched at random for the complexes, intermediates and saddles, with protons passing directly or by way of the other molecules. It kept only paths on which the named etchant breaks the named bond, though a water may bind the centre too, and which leave the cluster's other bonds whole. So an attack by another of the molecules, on another bond or on a capping group may be faster. Most of that search ran on a quicker network that we taught to copy the potential, which then refined the lowest. All structures are closed shells, so no path by way of radicals, or of the solid's own electrons and holes, was searched.", "structures_and_vibrations": "B3LYP-D4 in PySCF, in a C-PCM continuum of water with SMD's radii (but at least 2 Å for metals), then converged the lowest candidates, followed each saddle downhill to both its ends by relaxations in short steps, and gave the vibrations, by differences of its forces. Its basis is def2-SVP on H to F, and def2-TZVP on heavier atoms without the main groups' f functions, with diffuse functions on N, chalcogens and halogens. Every structure, vibration and energy here is from DFT or beyond. ", "energies": "Final energies are single points by PySCF, in the def2-TZVPD basis with density fitting, in SMD's continuum of water at 25 °C, with SMD18's radii for Br and I and at least 2 Å for each metal. Elements past Kr have def2's scalar-relativistic core potentials, and there is no other relativity, no spin–orbit coupling and no counterpoise correction. The second continuum is C-PCM, with 1.2 times the van der Waals radii (1.32 Å for H, and at least 2.4 Å for metals) and no surface tensions. The values in a vacuum are on the same structures. There most ions with two or more negative charges don't bind their last electrons, which only the basis holds in. CCSD(T) is a composite estimate of its basis limit in a vacuum, with ωB97M-V's solvation energy added: Hartree–Fock in quadruple zeta, MP2's correlation extrapolated from triple and quadruple zeta (both by PySCF), and Psi4's DLPNO-CCSD(T) less its local MP2 in triple zeta, with its normal cut-offs, but for a tight one on pairs and looser ones on triples. The bases are jun-cc-pV(n+d)Z for H, B to F and Al to Cl, cc-pwCVnZ for the d block, and aug-cc-pwCVnZ less its highest diffuse shell for the heavier p block, with core potentials from Cu on. The d block's outer cores and the heavier p block's d shells are correlated, and other cores are frozen. On 14 small reactions of ours, the local approximation was 0.014 eV (0.6% of their mean size) from canonical CCSD(T) on average, and at most 0.04 eV (3%), and bound every complex a little too weakly.", "charges_and_bond_orders": "Charges, Wiberg's bond orders (both in intrinsic atomic orbitals) and frontier levels are ωB97M-V's in SMD. Atoms are numbered by their lines in that point's own structure, and angles are in degrees.", "free_energies": "A free energy adds to each method's energy the zero-point and thermal terms of a rigid rotor and harmonic oscillator, with Grimme's free-rotor entropy for soft modes, at 1 mol/L. Each state is the lowest arrangement that was found for it, with no symmetry number or entropy of conformers, so values are for one bond. Changes of conformer and of hydrogen bonds, the moves of protons away from an intermediate's centre or within the reactants' and products' complexes, and a metal's uptake of water are all taken to be fast.", "barriers_and_rates": "The barrier is the largest rise in free energy along the path, from the separate reactants, their complex, or any intermediate that is reached before that rise's top. B3LYP-D4, with estimated thermal terms, judges which minima off the path are so reached. But where such a minimum seemed deep enough to raise the barrier, and its way in lay within about 30 kJ/mol of that top, ωB97M-V at 25 °C settles it for all methods. Every method's barrier is along the path that is lowest by ωB97M-V, which needn't be its own lowest. Rates are Eyring's, with no tunnelling or recrossing. The continuum is that of pure water at 25 °C at every temperature, which is a rough stand-in for a hot or concentrated bath, and its own entropy is counted in the energy. Bringing molecules together costs a gas's entropy here, so a barrier from the separate reactants probably grows too fast with temperature, by roughly 15 kJ/mol in 100 K, and these rates give no reliable activation energy."}, "known_errors": "These calculations missed their check against measurements, in every method. On 31 measured rates of molecules in water, ωB97M-V's barriers are 13 kJ/mol (17%) off on average, which is over a hundredfold in rate. It orders 49 of 53 clearly different pairs of molecules' rates rightly, but its differences are about as far off as the measured ones are large. Against 19 etch rates of Si, Ge and their compounds, each taken as one site's barrier, it's 27 kJ/mol (30%) off, and orders only 16 of 21 clear pairs rightly, so it doesn't predict selectivities. Its 22 activation energies are 30 kJ/mol (51%) too low on average. No molecule tested an oxidation, fluoride's attack on Si, or any bond of Si or Ge but Si–O, and nothing tested HfO₂, ZrO₂, a low-k film or any III–V compound but AlN. For Si–O bonds, ωB97M-V's barriers are 13 kJ/mol (19%) too high on average for four methylsiloxanes with H₃O⁺ and OH⁻, but 30 (30%) too low against six etch rates of silica. The continuum alone hydrates a small ion too weakly, so with few waters the separate reactants lie too high, by tens of kJ/mol where there are none, and the levels above them are too low. The barrier can still be much higher, with so little water to carry a proton or hydrate the group that leaves. In our own tests, three new searches in place of the one, with an earlier and less thorough way of following them up, moved 102 barriers by 4 kJ/mol (6%) on average, 13 of them by over 10, and by at most 26. Converging and vibrating the structures again in a triple-zeta basis on every atom moved 21 smaller cases' barriers by 1.2 kJ/mol (1.4%) on average, and by at most 4. The forces leave out the grid's response. Adding it, on a finer grid, moved 34 structures' free energies by 0.3 kJ/mol on average (0.4% of a typical barrier), and by at most 3.", "separate_reactants": {"about": "The zero of every level is the cluster alone at 1 mol/L, and the etchant together with its waters at 1 mol/L, each in the continuum.", "cluster": {"centre": "Si2", "centre's_charge": 1.96, "centre's_neighbours": [{"atoms": "Si2–O6", "group": "O(Si), which leaves", "length_ang": 1.619, "bond_order": 0.73, "charge": -1.02, "hydrogen_bonds_accepted": 0}, {"atoms": "Si2–O1", "group": "OH", "length_ang": 1.633, "bond_order": 0.76, "charge": -0.91, "hydrogen_bonds_accepted": 0, "angle_from_the_leaving_atom": 105}, {"atoms": "Si2–O3", "group": "OH", "length_ang": 1.636, "bond_order": 0.75, "charge": -0.91, "hydrogen_bonds_accepted": 0, "angle_from_the_leaving_atom": 112}, {"atoms": "Si2–O4", "group": "O(Si)", "length_ang": 1.619, "bond_order": 0.72, "charge": -1.02, "hydrogen_bonds_accepted": 0, "angle_from_the_leaving_atom": 111}], "highest_filled_eV": -11.099, "lowest_empty_eV": 0.637, "imaginary_modes_counted_as_real_per_cm": ["16i"]}, "etchant_with_its_waters": {"molecules": "HF₂⁻ + H₂O", "highest_filled_eV": -11.22, "imaginary_modes_counted_as_real_per_cm": ["16i"]}}, "mechanism": "associative: the centre takes a new group, and the bond breaks afterwards", "lowest_path_found": [{"point": "the reactants' complex", "molecules": "Si₃H₈O₄ + HF₂⁻ + H₂O", "free_energy_at_25_C_kJ_per_mol": {"ωB97M-V": 8.8, "PBE0-D3(BJ)": 5.0, "r²SCAN-D4": 0.4, "LC-ωPBE-D3(BJ)": 11.9, "CCSD(T)": 12.4, "ωB97M-V in C-PCM": 7.6}, "energy_without_thermal_terms_by_ωB97M-V_kJ_per_mol": -49.8, "centre": "Si2", "centre's_charge": 1.94, "centre's_neighbours": [{"atoms": "Si2–O6", "group": "O(Si), which leaves", "length_ang": 1.624, "bond_order": 0.72, "charge": -1.02, "hydrogen_bonds_accepted": 0}, {"atoms": "Si2–O1", "group": "OH", "length_ang": 1.626, "bond_order": 0.78, "charge": -0.95, "hydrogen_bonds_accepted": 0, "angle_from_the_leaving_atom": 106}, {"atoms": "Si2–O3", "group": "OH", "length_ang": 1.629, "bond_order": 0.77, "charge": -0.94, "hydrogen_bonds_accepted": 0, "angle_from_the_leaving_atom": 107}, {"atoms": "Si2–O4", "group": "O(Si)", "length_ang": 1.632, "bond_order": 0.7, "charge": -1.02, "hydrogen_bonds_accepted": 0, "angle_from_the_leaving_atom": 110}], "imaginary_modes_counted_as_real_per_cm": ["14i"]}, {"point": "saddle 1", "what": "Between the two ends of its descents, Si2–F8 forms.", "unstable_mode_per_cm": "103i", "that_mode_mostly_changes": ["Si2–F8"], "free_energy_at_25_C_kJ_per_mol": {"ωB97M-V": 38.2, "PBE0-D3(BJ)": 47.8, "r²SCAN-D4": 38.2, "LC-ωPBE-D3(BJ)": 48.3, "CCSD(T)": 41.8, "ωB97M-V in C-PCM": 40.0}, "energy_without_thermal_terms_by_ωB97M-V_kJ_per_mol": -27.7, "centre": "Si2", "centre's_charge": 1.9, "centre's_neighbours": [{"atoms": "Si2–O6", "group": "O(Si), which leaves", "length_ang": 1.648, "bond_order": 0.68, "charge": -1.02, "hydrogen_bonds_accepted": 0}, {"atoms": "Si2–O1", "group": "OH", "length_ang": 1.655, "bond_order": 0.74, "charge": -0.91, "hydrogen_bonds_accepted": 0, "angle_from_the_leaving_atom": 119}, {"atoms": "Si2–O3", "group": "OH", "length_ang": 1.663, "bond_order": 0.7, "charge": -0.88, "hydrogen_bonds_accepted": 1, "angle_from_the_leaving_atom": 117}, {"atoms": "Si2–O4", "group": "O(Si)", "length_ang": 1.678, "bond_order": 0.63, "charge": -1.04, "hydrogen_bonds_accepted": 0, "angle_from_the_leaving_atom": 99}, {"atoms": "Si2–F8", "group": "F", "length_ang": 2.081, "bond_order": 0.26, "charge": -0.61, "hydrogen_bonds_accepted": 1, "angle_from_the_leaving_atom": 83}]}, {"point": "intermediate 1", "what": "an adduct", "molecules": "Si₃H₈O₄F⁻ + HF + H₂O", "free_energy_at_25_C_kJ_per_mol": {"ωB97M-V": 26.1, "PBE0-D3(BJ)": 33.5, "r²SCAN-D4": 21.0, "LC-ωPBE-D3(BJ)": 35.7, "CCSD(T)": 29.5, "ωB97M-V in C-PCM": 27.7}, "energy_without_thermal_terms_by_ωB97M-V_kJ_per_mol": -45.0, "centre": "Si2", "centre's_charge": 1.9, "centre's_neighbours": [{"atoms": "Si2–O6", "group": "O(Si), which leaves", "length_ang": 1.663, "bond_order": 0.67, "charge": -1.02, "hydrogen_bonds_accepted": 0}, {"atoms": "Si2–O1", "group": "OH", "length_ang": 1.784, "bond_order": 0.51, "charge": -0.82, "hydrogen_bonds_accepted": 1, "angle_from_the_leaving_atom": 88}, {"atoms": "Si2–O3", "group": "OH", "length_ang": 1.683, "bond_order": 0.69, "charge": -0.89, "hydrogen_bonds_accepted": 1, "angle_from_the_leaving_atom": 121}, {"atoms": "Si2–O4", "group": "O(Si)", "length_ang": 1.666, "bond_order": 0.68, "charge": -1.02, "hydrogen_bonds_accepted": 0, "angle_from_the_leaving_atom": 120}, {"atoms": "Si2–F8", "group": "F", "length_ang": 1.755, "bond_order": 0.46, "charge": -0.64, "hydrogen_bonds_accepted": 0, "angle_from_the_leaving_atom": 90}]}, {"point": "saddle 2", "what": "Between the two ends of its descents, Si2–O6 breaks and H19 moves from F8 to O6.", "unstable_mode_per_cm": "82i", "that_mode_mostly_changes": ["F8–H19", "O6–H19", "Si2–O6"], "free_energy_at_25_C_kJ_per_mol": {"ωB97M-V": 35.8, "PBE0-D3(BJ)": 42.0, "r²SCAN-D4": 31.2, "LC-ωPBE-D3(BJ)": 43.5, "CCSD(T)": 40.6, "ωB97M-V in C-PCM": 40.5}, "energy_without_thermal_terms_by_ωB97M-V_kJ_per_mol": -32.0, "centre": "Si2", "centre's_charge": 1.92, "centre's_neighbours": [{"atoms": "Si2–O6", "group": "OH(Si), which leaves", "length_ang": 1.958, "bond_order": 0.35, "charge": -0.9, "hydrogen_bonds_accepted": 0}, {"atoms": "Si2–O1", "group": "OH", "length_ang": 1.666, "bond_order": 0.7, "charge": -0.9, "hydrogen_bonds_accepted": 0, "angle_from_the_leaving_atom": 84}, {"atoms": "Si2–O3", "group": "OH", "length_ang": 1.655, "bond_order": 0.74, "charge": -0.93, "hydrogen_bonds_accepted": 0, "angle_from_the_leaving_atom": 89}, {"atoms": "Si2–O4", "group": "O(Si)", "length_ang": 1.654, "bond_order": 0.68, "charge": -1.02, "hydrogen_bonds_accepted": 0, "angle_from_the_leaving_atom": 89}, {"atoms": "Si2–F9", "group": "F", "length_ang": 1.688, "bond_order": 0.52, "charge": -0.64, "hydrogen_bonds_accepted": 0, "angle_from_the_leaving_atom": 177}], "other_changing_bonds": [{"atoms": "O6–H19", "length_ang": 1.129, "bond_order": 0.49}, {"atoms": "F8–H19", "length_ang": 1.223, "bond_order": 0.33}], "other_imaginary_modes_counted_as_real_per_cm": ["16i"]}, {"point": "the products' complex", "molecules": "Si₂H₅O₃F + SiH₄O + F⁻ + H₂O", "free_energy_at_25_C_kJ_per_mol": {"ωB97M-V": 11.4, "PBE0-D3(BJ)": 11.7, "r²SCAN-D4": 1.9, "LC-ωPBE-D3(BJ)": 19.6, "CCSD(T)": 13.8, "ωB97M-V in C-PCM": 13.6}, "energy_without_thermal_terms_by_ωB97M-V_kJ_per_mol": -59.3, "centre": "Si2", "centre's_charge": 1.99, "centre's_neighbours": [{"atoms": "Si2–O6", "group": "OH(Si), which leaves", "length_ang": 3.883, "bond_order": 0, "charge": -0.94, "hydrogen_bonds_accepted": 0}, {"atoms": "Si2–O1", "group": "OH", "length_ang": 1.614, "bond_order": 0.8, "charge": -0.96, "hydrogen_bonds_accepted": 0}, {"atoms": "Si2–O3", "group": "OH", "length_ang": 1.618, "bond_order": 0.79, "charge": -0.94, "hydrogen_bonds_accepted": 0}, {"atoms": "Si2–O4", "group": "O(Si)", "length_ang": 1.619, "bond_order": 0.72, "charge": -1.02, "hydrogen_bonds_accepted": 0}, {"atoms": "Si2–F9", "group": "F", "length_ang": 1.613, "bond_order": 0.61, "charge": -0.59, "hydrogen_bonds_accepted": 0}]}], "barrier": {"at_25_C_kJ_per_mol": {"ωB97M-V": 38.2, "PBE0-D3(BJ)": 47.8, "r²SCAN-D4": 38.2, "LC-ωPBE-D3(BJ)": 48.3, "CCSD(T)": 41.8, "ωB97M-V in C-PCM": 40.5}, "range_over_the_methods_kJ_per_mol": 10.1, "that_range_as_percent_of_ωB97M-V's_barrier": 26, "by_ωB97M-V_it_runs": "from the separate reactants to saddle 1", "its_parts_by_ωB97M-V_kJ_per_mol": {"energy_in_a_vacuum": -120.2, "the_continuum": 92.4, "zero_point_energy": 12.2, "thermal_enthalpy": -1.2, "minus_T_times_entropy": 55.0}, "the_same_rise_by_the_structures'_B3LYP-D4_kJ_per_mol": 55.7}, "rates": [{"celsius": 25, "barrier_by_ωB97M-V_kJ_per_mol": 38.2, "log10_of_the_rate_per_second_with_1_mol_per_L_of_etchant": {"ωB97M-V": 6.1, "PBE0-D3(BJ)": 4.4, "r²SCAN-D4": 6.1, "LC-ωPBE-D3(BJ)": 4.3, "CCSD(T)": 5.5, "ωB97M-V in C-PCM": 5.7}, "log10_of_the_dilute_rate_constant_from_the_separate_reactants_by_ωB97M-V_L_per_mol_s": 6.1}, {"celsius": 80, "barrier_by_ωB97M-V_kJ_per_mol": 48.2, "log10_of_the_rate_per_second_with_1_mol_per_L_of_etchant": {"ωB97M-V": 5.7, "PBE0-D3(BJ)": 4.3, "r²SCAN-D4": 5.7, "LC-ωPBE-D3(BJ)": 4.2, "CCSD(T)": 5.2, "ωB97M-V in C-PCM": 5.3}}], "net_reaction": {"about": "That bond's reaction with the neutral reagent, between separate molecules in the continuum with no explicit water, each at 1 mol/L but for water, which is pure. Against eight measured equilibria, ωB97M-V's net reactions are 28 kJ/mol (109%) too favourable for the four in which HF replaces a borate's OH, and 6 (47%) off on average for the rest. Against the NBS tables (Wagman et al., J. Phys. Chem. Ref. Data 11, Suppl. 2, 1982), ωB97M-V in SMD hydrates a lone HF 14 kJ/mol (43%) too weakly, and a water 4 kJ/mol (16%) too strongly, which by itself makes the side with HF too high.", "smiles": "F + O[Si](O)(O[SiH3])O[SiH3] >> O[SiH3] + O[Si](O)(F)O[SiH3]", "free_energy_at_25_C_kJ_per_mol": {"ωB97M-V": -26.8, "PBE0-D3(BJ)": -24.6, "r²SCAN-D4": -29.7, "LC-ωPBE-D3(BJ)": -23.0, "CCSD(T)": -25.6, "ωB97M-V in C-PCM": -24.1}, "energy_without_thermal_terms_by_ωB97M-V_kJ_per_mol": -21.8}, "starts_in_the_search": 9398, "series": ["Si–OSiH₃, with OH or OSiH₃ on the centre, in which what changes is the number of OSiH₃ groups on the centre", "Si(OSiH₃)–OSiH₃, with OH or F on the centre, in which what changes is the number of F groups on the centre", "Si(OSiH₃)(OH)₂–OSiH₃ with each etchant"], "structures_ang": {"the separate cluster": ["O -2.441 0.734 0.450", "Si -0.810 0.674 0.385", "O -0.113 2.071 0.872", "O -0.294 0.429 -1.129", "Si 0.935 0.482 -2.228", "O -0.396 -0.566 1.340", "Si 0.429 -1.984 1.510", "H -2.897 1.464 0.005", "H -0.295 2.407 1.763", "H 0.892 1.777 -2.947", "H 2.237 0.339 -1.533", "H 0.745 -0.633 -3.183", "H 1.373 -1.848 2.644", "H 1.174 -2.278 0.263", "H -0.540 -3.069 1.789"], "the reactants' complex": ["O -1.377 0.267 1.761", "Si -0.431 0.791 0.546", "O 1.121 1.031 0.976", "O -0.511 -0.272 -0.690", "Si 0.215 -0.992 -1.978", "O -1.028 2.231 0.090", "Si -1.699 3.127 -1.116", "F 0.928 -3.079 1.682", "F -0.973 -2.169 2.561", "O 2.646 -1.160 1.043", "H -1.234 -0.662 2.091", "H 1.717 0.232 1.012", "H -0.635 -0.792 -3.175", "H 0.357 -2.441 -1.706", "H 1.553 -0.397 -2.214", "H -3.157 3.259 -0.881", "H -1.466 2.468 -2.425", "H -1.072 4.468 -1.111", "H -0.007 -2.636 2.113", "H 2.035 -1.910 1.250", "H 3.019 -1.366 0.172"], "saddle 1": ["O -1.683 -0.440 1.483", "Si -0.512 -0.074 0.373", "O -0.903 0.796 -0.990", "O 0.138 1.220 1.219", "Si 1.647 1.717 1.606", "O 0.834 -1.023 0.306", "Si 1.267 -2.479 -0.329", "F -1.368 -1.642 -0.695", "F -3.554 -1.917 -1.584", "O 0.064 3.345 -1.456", "H -2.639 -1.798 -1.210", "H -1.297 0.282 -1.710", "H 2.552 1.712 0.429", "H 1.553 3.103 2.128", "H 2.246 0.856 2.659", "H 2.700 -2.660 0.012", "H 0.502 -3.598 0.271", "H 1.135 -2.505 -1.805", "H -2.244 -1.186 1.228", "H -0.286 2.442 -1.277", "H -0.151 3.850 -0.659"], "intermediate 1": ["O -1.639 -0.370 -0.734", "Si -0.256 0.089 0.294", "O -0.573 1.716 0.011", "O -0.952 -0.650 1.615", "Si -0.478 -0.882 3.174", "O 0.732 -0.772 -0.730", "Si 2.350 -1.067 -0.782", "F 1.132 0.543 1.268", "F -1.587 -0.234 -3.102", "O -0.599 2.370 -2.731", "H -2.496 -0.050 -0.415", "H 0.032 2.309 0.481", "H -0.295 0.403 3.893", "H 0.775 -1.672 3.254", "H -1.562 -1.645 3.840", "H 3.133 0.184 -0.931", "H 2.590 -1.921 -1.971", "H 2.813 -1.795 0.425", "H -1.609 -0.303 -2.041", "H -0.931 1.513 -3.061", "H -0.581 2.234 -1.759"], "saddle 2": ["O 2.695 -0.236 -0.168", "Si 1.307 -1.059 0.247", "O 0.768 -1.185 1.807", "O 0.299 -1.563 -0.964", "Si -1.066 -1.054 -1.723", "O 0.482 0.713 0.145", "Si 1.069 2.040 -0.688", "F -0.928 0.993 1.998", "F 2.100 -2.546 0.342", "O -3.373 -0.088 1.912", "H 3.469 -0.801 -0.302", "H 0.174 -0.484 2.136", "H -1.500 -2.154 -2.618", "H -2.149 -0.768 -0.752", "H -0.819 0.157 -2.543", "H 2.195 2.680 0.028", "H -0.058 3.001 -0.767", "H 1.477 1.641 -2.050", "H -0.237 0.910 0.992", "H -2.470 0.310 1.926", "H -3.435 -0.509 1.042"], "the products' complex": ["O -0.711 2.139 0.465", "Si 0.552 1.861 -0.500", "O 0.181 1.156 -1.909", "O 1.753 1.061 0.233", "Si 2.397 0.403 1.598", "O -0.552 -1.457 1.189", "Si 0.002 -2.481 0.027", "F -2.363 0.245 0.600", "F 1.170 3.308 -0.854", "O -2.159 -0.103 -1.966", "H -1.410 1.411 0.565", "H -0.701 0.691 -2.001", "H 1.487 0.607 2.749", "H 2.625 -1.042 1.375", "H 3.694 1.069 1.866", "H -1.114 -3.211 -0.633", "H 0.773 -1.772 -1.027", "H 0.893 -3.457 0.698", "H -1.288 -0.809 0.970", "H -2.377 0.007 -0.999", "H -2.853 0.373 -2.446"]}, "run_times": ["search by a learned potential (OrbMol-v2) plus a model of solvation, 3 runs (11 to 21 atoms): 97 to 1,183 s each on 16 vCPUs (AMD EPYC).", "convergence of saddles, with the descents to their ends, by B3LYP-D4 in C-PCM water, in PySCF, 2 runs (21 atoms): 555 to 586 s each on 8 vCPUs (AMD EPYC).", "relaxation of the lowest candidates by B3LYP-D4 in C-PCM water, in PySCF, 3 runs (21 atoms): 280 to 337 s each on 8 vCPUs (AMD EPYC).", "vibrations by B3LYP-D4 in C-PCM water, in PySCF, 6 runs (15 to 21 atoms): 145 to 528 s each on 16 vCPUs (AMD EPYC, Intel Xeon).", "relaxation of the lowest candidates by B3LYP-D4 in C-PCM water, in PySCF, 5 runs (2 to 15 atoms): 12 to 315 s each on 4 vCPUs (AMD EPYC, Intel Xeon).", "search by a learned potential (OrbMol-v2) plus a model of solvation, 3 runs (2 to 6 atoms): 11 to 308 s each on 4 vCPUs (AMD EPYC).", "vibrations by B3LYP-D4 in C-PCM water, in PySCF, 4 runs (2 to 11 atoms): 7 to 245 s each on 4 vCPUs (AMD EPYC).", "def2-TZVPD single points in PySCF, in four functionals in SMD water, and in ωB97M-V also in C-PCM and a vacuum, 10 runs (2 to 21 atoms): 11 to 663 s each on 4 vCPUs (AMD EPYC)."]}